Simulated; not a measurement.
{"formula": "AgSbTeSe", "space_group": "Cm", "property": "optical response and colour of a metal", "method": {"name": "r²SCAN+rVV10", "program": "dft", "known_error": "In our tests on 21 metals, its reflectance near 633 nm missed the measured one by 4 percentage points in the median, but by 19 to 28 in copper, TiN and AuAl₂, and in an earlier test by 38 in VN."}, "notes": ["The spectrum is that of independent particles, without local fields or spin–orbit coupling. The free electrons' damping isn't calculated, but taken as 0.1 eV. The transitions between bands are smeared by 0.1 eV, and their lifetimes, which would smooth peaks and dips, are left out.", "r²SCAN+rVV10 puts the filled d bands of Ag too high, so any transitions from them begin too low, in a true metal by some tenths of an eV.", "The remaining notes are on the crystal's structure and ground state.", "r²SCAN+rVV10 puts Cu's and Ag's filled d levels too high, so such a compound's gap is typically 0.6 to 1.1 eV too narrow, and can close."], "caution": "The crystal's structure or ground state is in some doubt; see the notes after the results.", "values": {"unscreened_plasma_energy_of_free_electrons_eV": null, "polarisation_of_plasmon_and_onset": "none, as they are those of the mean ε", "lowest_plasmon_eV": null, "interband_onset_eV": null, "reflectance_percent": {"450 nm": 48, "550 nm": 55, "633 nm": 60, "650 nm": 61}, "permittivity_at_633_nm": {"ε1": -7.1, "ε2": 16}, "interband_ε2": {"0.5 eV": 48, "0.75 eV": 52, "1 eV": 44, "1.25 eV": 29, "1.5 eV": 30, "2 eV": 14, "3 eV": 8.0, "5 eV": 7.8}, "plasmonic_quality_−ε1/ε2_at_633_nm": 0.46, "colour_CIELAB": {"L*": 80, "a*": 1, "b*": 7, "C*": 7}, "sunlight_absorbed_by_an_opaque_piece_percent": 44, "daylight_through_a_10_nm_film_percent": 31, "width_of_hyperbolic_range_eV": 0.74, "absorption_of_a_small_sphere_in_water_um2_per_um3": {"400 to 700 nm": 18, "700 to 1350 nm": 3.0}, "mean_interband_ε2_from_800_to_2500_nm": 40}, "structure": {"cell": {"a": 6.103, "b": 6.004, "c": 5.957, "beta": 90.73}, "sites": [["Ag", "2a", 0, 0, 0], ["Sb", "2a", 0.4381, 0, 0.4633], ["Te", "2a", 0.909, 0, 0.5341], ["Se", "2a", 0.4416, 0, 0.0413]], "relaxed_in": "r²SCAN+rVV10", "starting_structure": "a calculated one from the Alexandria database"}, "ground_state": {"method": "r²SCAN+rVV10", "program": "dft", "energy_above_hull_meV_per_atom": 80, "magnetic_order": "none"}, "notes_on_the_results": {"notes": ["A reflectance is a flat surface's at normal incidence, and the colour is that of its mirror reflection in daylight. They and ε are means over polarisations. The film is free-standing, and the sunlight is AM1.5G. The sphere is far smaller than the wavelength, and a value for a range is a mean over photon energy.", "The crystal is so anisotropic that the film is calculated from the whole tensor of ε, and not from its mean. The film's value is the daylight that passes through flat grains which are much wider than the wavelength, averaged over all their orientations, for unpolarised light that falls face on. A single crystal 10 nm thick would pass 21 to 41%, depending on its orientation. A film whose grains are far smaller than its thickness would pass 32%, by Bruggeman's effective medium. We haven't tested either model of the grains against a measured film, and grains of a size between them can give a value outside both.", "In this method it is a semimetal, whose few free carriers depend on how the Fermi level is smeared. Their plasma energy comes out about 0.2 eV (0.4 along b, 0.2 at 15° from a and 0.1 at 14° from c), which is too rough to count as a value, and the plasmon gets none either.", "Up to 8 eV, the mean ε₂ of the transitions between bands has local peaks of 53 at 0.8 eV and 11 at 3.7 eV. It is already over 1 at 0.3 eV, the lowest energy that is looked at, so no onset is given.", "At 633 nm, by axis, ε is −17 + 12i along b, −16 + 28i perpendicular to the bc plane and 11 + 6.8i along c. Depending on the polarisation, the reflectance runs from 34 to 77%, a contrast of 43 points.", "The absorption of a small sphere of it in water has no strong, clear peak between 0.5 and 5 eV, but rises to 67 μm² per μm³ by 5 eV. The sphere's plasmon needs ε₁ near −3.5 and a small ε₂.", "From 1.64 eV to 2.38 eV the crystal is hyperbolic: ε₁ is negative for one polarisation and positive for another, and in both larger in size than ε₂. The loss matters least at 2.04 eV, where ε is −15 + 11i along b and 11 + 6.6i along c. Its lower end is set by the negative ε₁, and just beyond it ε is −26 + 27i along b. Its upper end is set by the negative ε₁, and just beyond it ε is −7.8 + 7.9i along b.", "The remaining notes are on the crystal's structure and ground state.", "Another structure of this formula, one from the Materials Project in space group P4/mmm, lies 5 meV per atom below the crystal."]}, "run_times": {"this_property": ["r²SCAN+rVV10 single point with independent-particle optics (4 atoms, 300 k-points, 75-point k-mesh for the optics, 64 bands, k·p interpolation between the k-points): 47 s on 4 vCPUs (AMD EPYC)."]}}